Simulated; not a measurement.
{"series": "Core levels after a step on several surfaces: first SiPh(OMe)₃ binds at X–H and loses OMe as MeOH; and in this step H₂O replaces the grafted group's OMe with OH, releasing MeOH", "what_changes": "the surface", "about": "These values are gathered from the members' own records, and the series may have further members that aren't given here. A pair of members is compared in the methods that have both. The methods disagree on it if two put it in opposite orders, each by more than any stated margin, and it's otherwise too close to tell if one is within that margin. Signs are counted likewise. A percentage is null where the mean size is within the margin. Agreement between methods doesn't show that they're right.", "quantities": [{"quantity": "Si 2p3/2 binding energy from the clean face's vacuum level, in eV", "methods_and_checks": ["Plane-wave PAW DFT in VASP 6.6.1, as the difference of total energies with and without a core hole, corrected on a surface for the hole's periodic images. Each functional takes the same structure, which r²SCAN+rVV10 in our DFT code relaxed, mostly from a learned potential's proposal. Each element's binding energies are tied to one measured line, so the functionals' agreement on their size shows little, and it's their changes between members that test them. The runs have a frozen core, and on our test molecules r²SCAN's 2p shifts of Al, Si, P and S were on average 6 to 7% larger than all-electron PySCF's, by up to 0.6 eV, and some metals' were off by as large a share or more. A small shift whose initial- and final-state parts nearly cancel can be off by a larger one. A member with unlike atoms of an element gives the sort that its note names. Unless the quantity names an element, that atom can be of another element from one member to the next, as the one that binds comes first. Outside metals each face has its own zero, its vacuum level, so a change of binding energy between faces includes that of their potentials, and spectra wouldn't show it as it stands. Members can differ in their site and coverage, and their own records have the known errors."], "members": [{"member": "amorphous SiO₂ with 4.1 OH per nm²", "note": "2p3/2 of Si in C7H9O2Si, bonded to 2 O and C, and to O of the surface; its sort is unchecked against measurements", "r²SCAN": 108.0, "HSE06": 108.06, "PBEsol": 107.84}, {"member": "α-cristobalite SiO₂(101) with 4.9 single silanols per nm²", "note": "2p3/2 of Si in C7H9O2Si, bonded to 2 O and C, and to O of the surface; its sort is unchecked against measurements", "r²SCAN": 107.7, "HSE06": 107.76, "PBEsol": 107.54}], "agreement": {"margin": 0.1, "all methods": {"on_each_member's_sign": {"agree": 2, "disagree": 0}, "on_each_pair's_order": {"agree": 1, "disagree": 0}}, "HSE06 against r²SCAN": {"on_each_member's_sign": {"agree": 2, "disagree": 0}, "on_each_pair's_order": {"agree": 1, "disagree": 0}, "mean_difference": 0.06, "mean_absolute_difference_as_percent_of_the_mean_size": 0.1, "mean_absolute_difference_in_changes_between_members_as_percent_of_their_mean_size": 0.0}, "PBEsol against r²SCAN": {"on_each_member's_sign": {"agree": 2, "disagree": 0}, "on_each_pair's_order": {"agree": 1, "disagree": 0}, "mean_difference": -0.16, "mean_absolute_difference_as_percent_of_the_mean_size": 0.1, "mean_absolute_difference_in_changes_between_members_as_percent_of_their_mean_size": 0.0}}}, {"quantity": "O 1s binding energy from the clean face's vacuum level, in eV", "methods_and_checks": ["Plane-wave PAW DFT in VASP 6.6.1, as the difference of total energies with and without a core hole, corrected on a surface for the hole's periodic images. Each functional takes the same structure, which r²SCAN+rVV10 in our DFT code relaxed, mostly from a learned potential's proposal. Each element's binding energies are tied to one measured line, so the functionals' agreement on their size shows little, and it's their changes between members that test them. The runs have a frozen core, and on our test molecules r²SCAN's 2p shifts of Al, Si, P and S were on average 6 to 7% larger than all-electron PySCF's, by up to 0.6 eV, and some metals' were off by as large a share or more. A small shift whose initial- and final-state parts nearly cancel can be off by a larger one. A member with unlike atoms of an element gives the sort that its note names. Unless the quantity names an element, that atom can be of another element from one member to the next, as the one that binds comes first. Outside metals each face has its own zero, its vacuum level, so a change of binding energy between faces includes that of their potentials, and spectra wouldn't show it as it stands. Members can differ in their site and coverage, and their own records have the known errors."], "members": [{"member": "amorphous SiO₂ with 4.1 OH per nm²", "note": "1s of O in C7H9O2Si, bonded to H and Si; its sort is unchecked against measurements", "r²SCAN": 539.1, "HSE06": 539.07, "PBEsol": 539.05}, {"member": "α-cristobalite SiO₂(101) with 4.9 single silanols per nm²", "note": "1s of O in C7H9O2Si, bonded to H and Si; its sort is unchecked against measurements", "r²SCAN": 538.37, "HSE06": 538.36, "PBEsol": 538.35}], "agreement": {"margin": 0.1, "all methods": {"on_each_member's_sign": {"agree": 2, "disagree": 0}, "on_each_pair's_order": {"agree": 1, "disagree": 0}}, "HSE06 against r²SCAN": {"on_each_member's_sign": {"agree": 2, "disagree": 0}, "on_each_pair's_order": {"agree": 1, "disagree": 0}, "mean_difference": -0.02, "mean_absolute_difference_as_percent_of_the_mean_size": 0.0, "mean_absolute_difference_in_changes_between_members_as_percent_of_their_mean_size": 2.7}, "PBEsol against r²SCAN": {"on_each_member's_sign": {"agree": 2, "disagree": 0}, "on_each_pair's_order": {"agree": 1, "disagree": 0}, "mean_difference": -0.035, "mean_absolute_difference_as_percent_of_the_mean_size": 0.0, "mean_absolute_difference_in_changes_between_members_as_percent_of_their_mean_size": 4.1}}}, {"quantity": "C 1s binding energy from the clean face's vacuum level, in eV", "methods_and_checks": ["Plane-wave PAW DFT in VASP 6.6.1, as the difference of total energies with and without a core hole, corrected on a surface for the hole's periodic images. Each functional takes the same structure, which r²SCAN+rVV10 in our DFT code relaxed, mostly from a learned potential's proposal. Each element's binding energies are tied to one measured line, so the functionals' agreement on their size shows little, and it's their changes between members that test them. The runs have a frozen core, and on our test molecules r²SCAN's 2p shifts of Al, Si, P and S were on average 6 to 7% larger than all-electron PySCF's, by up to 0.6 eV, and some metals' were off by as large a share or more. A small shift whose initial- and final-state parts nearly cancel can be off by a larger one. A member with unlike atoms of an element gives the sort that its note names. Unless the quantity names an element, that atom can be of another element from one member to the next, as the one that binds comes first. Outside metals each face has its own zero, its vacuum level, so a change of binding energy between faces includes that of their potentials, and spectra wouldn't show it as it stands. Members can differ in their site and coverage, and their own records have the known errors."], "members": [{"member": "amorphous SiO₂ with 4.1 OH per nm²", "note": "1s of C in C7H9O2Si, bonded to 2 C and Si; its sort is unchecked against measurements", "r²SCAN": 289.59, "HSE06": 289.67, "PBEsol": 289.71}, {"member": "α-cristobalite SiO₂(101) with 4.9 single silanols per nm²", "note": "1s of C in C7H9O2Si, bonded to 3 H and O; its sort is unchecked against measurements", "r²SCAN": 292.0, "HSE06": 292.02, "PBEsol": 291.9}], "agreement": {"margin": 0.1, "all methods": {"on_each_member's_sign": {"agree": 2, "disagree": 0}, "on_each_pair's_order": {"agree": 1, "disagree": 0}}, "HSE06 against r²SCAN": {"on_each_member's_sign": {"agree": 2, "disagree": 0}, "on_each_pair's_order": {"agree": 1, "disagree": 0}, "mean_difference": 0.05, "mean_absolute_difference_as_percent_of_the_mean_size": 0.0, "mean_absolute_difference_in_changes_between_members_as_percent_of_their_mean_size": 2.5}, "PBEsol against r²SCAN": {"on_each_member's_sign": {"agree": 2, "disagree": 0}, "on_each_pair's_order": {"agree": 1, "disagree": 0}, "mean_difference": 0.01, "mean_absolute_difference_as_percent_of_the_mean_size": 0.0, "mean_absolute_difference_in_changes_between_members_as_percent_of_their_mean_size": 9.1}}}, {"quantity": "shift from the substrate's own line, of a surface atom that the species has changed, in eV", "methods_and_checks": ["Plane-wave PAW DFT in VASP 6.6.1, as the difference of total energies with and without a core hole, corrected on a surface for the hole's periodic images. Each functional takes the same structure, which r²SCAN+rVV10 in our DFT code relaxed, mostly from a learned potential's proposal. Each element's binding energies are tied to one measured line, so the functionals' agreement on their size shows little, and it's their changes between members that test them. The runs have a frozen core, and on our test molecules r²SCAN's 2p shifts of Al, Si, P and S were on average 6 to 7% larger than all-electron PySCF's, by up to 0.6 eV, and some metals' were off by as large a share or more. A small shift whose initial- and final-state parts nearly cancel can be off by a larger one. A member with unlike atoms of an element gives the sort that its note names. Unless the quantity names an element, that atom can be of another element from one member to the next, as the one that binds comes first. Outside metals each face has its own zero, its vacuum level, so a change of binding energy between faces includes that of their potentials, and spectra wouldn't show it as it stands. Members can differ in their site and coverage, and their own records have the known errors."], "members": [{"member": "amorphous SiO₂ with 4.1 OH per nm²", "note": "1s of surface O bonded to Si, and to Si of the species; its sort is unchecked against measurements", "r²SCAN": 0.13, "HSE06": 0.13, "PBEsol": 0.17}, {"member": "α-cristobalite SiO₂(101) with 4.9 single silanols per nm²", "note": "1s of surface O bonded to Si, and to Si of the species; its sort is unchecked against measurements", "r²SCAN": -0.18, "HSE06": -0.2, "PBEsol": -0.17}], "agreement": {"margin": 0.1, "all methods": {"on_each_member's_sign": {"agree": 2, "disagree": 0}, "on_each_pair's_order": {"agree": 1, "disagree": 0}}, "HSE06 against r²SCAN": {"on_each_member's_sign": {"agree": 2, "disagree": 0}, "on_each_pair's_order": {"agree": 1, "disagree": 0}, "mean_difference": -0.01, "mean_absolute_difference_as_percent_of_the_mean_size": 6.5, "mean_absolute_difference_in_changes_between_members_as_percent_of_their_mean_size": 6.5}, "PBEsol against r²SCAN": {"on_each_member's_sign": {"agree": 2, "disagree": 0}, "on_each_pair's_order": {"agree": 1, "disagree": 0}, "mean_difference": 0.025, "mean_absolute_difference_as_percent_of_the_mean_size": 16.1, "mean_absolute_difference_in_changes_between_members_as_percent_of_their_mean_size": 9.7}}}]}